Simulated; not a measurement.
{"formula": "Ag3VSeS3", "space_group": "R3m", "property": "Seebeck coefficient against doping and temperature", "of": {"carriers": "electrons"}, "method": {"name": "Boltzmann equation at a constant relaxation time, on r²SCAN's bands with spin–orbit coupling and without rVV10", "program": "The DFT code and BoltzTraP2 26.3.1", "known_error": "In our tests on 18 doped crystals with gaps under 1 eV in r²SCAN, it missed 76 measured coefficients by 24 μV/K in the median, and nine in ten by under 100."}, "notes": ["BoltzTraP2 interpolated the bands from 190 k-points that symmetry leaves distinct, and misses further points near the edges by about 1 meV.", "Each mass is that of one parabolic band with as many electrons and the same conductivity or Seebeck coefficient. Those are of the electrons alone, and count the undoped crystal's own among them.", "The values without an axis are for grains of all orientations side by side.", "While one sign of carrier conducts, the coefficient depends on how the relaxation time changes with energy, and not on its length. The second set of values has scattering in proportion to the density of states, which in doped crystals missed measurements by more, nearly always falling short, and sometimes had the wrong sign.", "Doping only moves the Fermi level in the static crystal's bands, which is crude at 10²¹ per cm³. Phonon drag and polarons are left out, and whether the crystal can be so doped or so heated isn't calculated.", "The remaining notes are on the crystal's structure and ground state.", "r²SCAN+rVV10 puts Cu's and Ag's filled d levels too high, so such a compound's gap is typically 0.6 to 1.1 eV too narrow, and can close."], "caution": "Some of these results are doubtful; see the notes after them.", "structure": {"cell": {"a": 8.577, "c": 9.94}, "sites": [["Ag", "9b", 0.1675, 0.8325, 0], ["V", "3a", 0, 0, 0.1646], ["Se", "3a", 0, 0, 0.4075], ["S", "9b", 0.1921, 0.8079, 0.7553]], "relaxed_in": "r²SCAN+rVV10", "starting_structure": "a calculated one from the Open Quantum Materials Database"}, "values": {"net_doping_per_cm3": [1e+18, 1e+19, 1e+20, 1e+21], "seebeck_coefficient_microvolt_per_K": {"300 K": [-830, -632, -434, -237], "600 K": [-449, -656, -464, -262], "900 K": [422, 156, -437, -268]}, "seebeck_coefficient_with_scattering_by_density_of_states_microvolt_per_K": {"300 K": [-793, -595, -401, -230], "600 K": [483, -619, -484, -288], "900 K": [498, 488, -293, -292]}, "seebeck_coefficient_by_axis_microvolt_per_K": {"a": {"300 K": [-831, -632, -434, -237], "600 K": [-446, -656, -463, -262], "900 K": [425, 162, -436, -267]}, "c": {"300 K": [-829, -630, -432, -236], "600 K": [-454, -657, -464, -263], "900 K": [416, 145, -439, -269]}}, "conductivity_over_relaxation_time_1e18_per_ohm_m_s": {"300 K": [0.0046, 0.046, 0.46, 4.6], "600 K": [0.0055, 0.041, 0.41, 4.0], "900 K": [0.17, 0.12, 0.37, 3.5]}, "conductivity_over_relaxation_time_by_axis_1e18_per_ohm_m_s": {"a": {"300 K": [0.0047, 0.047, 0.47, 4.7], "600 K": [0.0056, 0.042, 0.42, 4.1], "900 K": [0.18, 0.12, 0.38, 3.6]}, "c": {"300 K": [0.0044, 0.044, 0.44, 4.3], "600 K": [0.0052, 0.039, 0.39, 3.8], "900 K": [0.16, 0.11, 0.35, 3.3]}}, "undoped_seebeck_coefficient_microvolt_per_K": {"600 K": 601, "900 K": 440}, "undoped_seebeck_coefficient_with_scattering_by_density_of_states_microvolt_per_K": {"600 K": 714, "900 K": 494}, "undoped_seebeck_coefficient_by_axis_microvolt_per_K": {"a": {"600 K": 603, "900 K": 442}, "c": {"600 K": 595, "900 K": 433}}, "undoped_conductivity_over_relaxation_time_1e18_per_ohm_m_s": {"600 K": 0.0072, "900 K": 0.18}, "undoped_conductivity_over_relaxation_time_by_axis_1e18_per_ohm_m_s": {"a": {"600 K": 0.0074, "900 K": 0.19}, "c": {"600 K": 0.0067, "900 K": 0.17}}, "undoped_carriers_of_each_sign_per_cm3": {"600 K": 2e+17, "900 K": 5.6e+18}, "fermi_level_above_the_conduction_band_bottom_eV": {"300 K": [-0.18, -0.12, -0.06, 0.0], "600 K": [-0.41, -0.3, -0.18, -0.05], "900 K": [-0.52, -0.46, -0.3, -0.11]}, "conductivity_mass_in_electron_masses": {"300 K": [6.1, 6.1, 6.1, 6.2], "600 K": [6.9, 6.9, 6.9, 7.0], "900 K": [7.9, 7.9, 7.9, 8.0]}, "seebeck_mass_in_electron_masses": {"300 K": [14, 14, 14, 13], "600 K": [8.6, 8.6, 8.5, 8.1], "900 K": [6.0, 6.0, 6.0, 5.7]}, "highest_power_factor_over_relaxation_time_1e10_W_per_m_K2_s": {"300 K": 26, "600 K": 28, "900 K": 25}, "doping_at_that_power_factor_per_cm3": {"300 K": 1e+21, "600 K": 1e+21, "900 K": 1e+21}, "seebeck_coefficient_at_that_power_factor_microvolt_per_K": {"300 K": -237, "600 K": -262, "900 K": -268}, "gap_of_these_bands_eV": 0.84}, "ground_state": {"method": "r²SCAN+rVV10", "program": "dft", "energy_above_hull_meV_per_atom": 81, "magnetic_order": "none"}, "notes_on_the_results": {"notes": ["The undoped crystal's own electrons and holes change the coefficient by 10 μV/K or more up to 10¹⁸ per cm³ at 600 K and up to 10²⁰ at 900 K, and the second set's often at heavier doping and lower temperature too. Those values, of which some even have their sign reversed, hang on the gap, and on giving electrons and holes the same relaxation time. r²SCAN usually makes a gap too narrow. HSE06 gives these bands a gap of 1.67 eV.", "The electrons are so heavy that they may hop rather than move in bands, which the calculation assumes.", "The bands have a gap of 0.84 eV, against a gap of 0.85 eV without spin–orbit coupling.", "Within 0.3 eV of their bottom, the conduction bands have minima at Γ (one valley, shared by 2 bands).", "The undoped values hang on the gap, and the coefficient above all on the assumption that electrons and holes have the same relaxation time. At 300 K the gap is too wide for the sums to give them.", "The highest power factor is sought among the dopings of 10¹⁷ to 10²¹ per cm³ that give the coefficient the carriers' own sign, and leave the Fermi level within 0.5 eV of the gap. At 300, 600 and 900 K it is still rising at one of those limits."]}, "run_times": {"this_property": ["r²SCAN single point, 2 runs (8 atoms): 11 s (54 k-points) and 19 s (196 k-points) on 4 vCPUs (AMD EPYC).", "r²SCAN single point with band energies, 3 runs (8 atoms, 112 k-points): from 14 s (bands at 12 k-points) to 27 s (bands at 103 k-points) on 4 vCPUs (AMD EPYC), summing to 63 s.", "r²SCAN+SOC single point with band energies, 3 runs (8 atoms, 108 k-points): from 18 s (bands at 48 k-points) to 59 s (bands at 154 k-points) on 16 vCPUs (Intel Xeon), summing to 1.8 min.", "BoltzTraP2, band interpolation and Boltzmann transport (8 atoms, 16 bands, 190 irreducible k-points): 5 s on 4 vCPUs (AMD EPYC).", "BoltzTraP2, band interpolation and search for valleys (8 atoms, 16 bands, 190 irreducible k-points): 3 s on 4 vCPUs (AMD EPYC).", "Together these used 35 vCPU-minutes."]}}